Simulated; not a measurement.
{"formula": "FeAs4", "space_group": "C222_1", "property": "point defect", "of": {"defect": "C on As's site", "site": ["As", "8c", 0.2189, 0.4772, 0.7022]}, "method": {"name": "HSE06 supercell at one k-point, with the atoms held where r²SCAN left them after a search in PBEsol, and corrected for its size", "program": "VASP 6.6.1, with our DFT code for the band gap and the permittivities, and pydefect 0.10.1 for the correction"}, "notes": ["Charges from +1 to −1 were calculated, in a supercell of 60 atoms whose images lie 11.0 Å apart. There, at one mean-value k-point, away from Γ, VASP relaxed nine defect structures with PBEsol, and then, with r²SCAN, the best at each charge that the defect held. A relaxation stops, often at its first step in the second functional, once it is predicted to gain under 4 meV more in the first or 8 meV in the second, and that gain is counted. One that runs out of steps may have up to 50 meV left. The size correction (after Kumagai and Oba) uses a static permittivity of 28 to 33 by axis. Of two sites it is on the one that is lowest at a charge of −1, by 1.13 eV in PBEsol. Its other charges were started only there, and on another site its levels may differ.", "Only the nearest neighbours are listed, so longer bonds may be left out.", "HSE06 may make the gap of a non-magnetic compound of Fe far too wide, as it does pyrite's by over 1 eV, so levels may lie nearer one edge or both than is given.", "The remaining notes are on the crystal's structure and ground state.", "r²SCAN puts the magnetic metals Cr, Fe and Co too low in energy beside many of their compounds, so one that has been made can seem unstable, most of all where that element is among its competing phases."], "caution": "Some of these results are doubtful; see the notes after them.", "values": {"host_band_gap_eV": 1.5}, "structure": {"cell": {"a": 5.389, "b": 10.97, "c": 5.931}, "sites": [["Fe", "4b", 0, 0.1787, 0.25], ["As", "8c", 0.1815, 0.1881, 0.6242], ["As", "8c", 0.2189, 0.4772, 0.7022]], "relaxed_in": "r²SCAN", "starting_structure": "a calculated one from the Alexandria database"}, "ground_state": {"method": "r²SCAN", "program": "our DFT code", "energy_above_hull_meV_per_atom": 30, "magnetic_order": "none"}, "notes_on_the_results": {"notes": ["VASP then ran HSE06 on two of the defect's structures and on the perfect cell, with the atoms held. Those are the states that were stable in r²SCAN or might become so, and the hybrid hasn't tested any other charge. The valence-band top is the perfect cell's highest level, moved by r²SCAN's step from its k-point to the true top, and the gap of 1.5 eV is HSE06's by our DFT code.", "As the Fermi level rises through the gap, the defect's charge goes from 0 to −1. (0/−1) lies 1.06 eV above the valence-band top and 0.43 eV below the conduction-band bottom. No positive state was found to be stable in the gap.", "Counting from the valence-band top, the study from r²SCAN's energies, in the same gap, has (0/−1) shallow, about 0.016 eV from the valence-band top by a hydrogen-like model.", "At a charge of −1, it has 3 As at 2.04 to 2.26 Å and 1 Fe at 2.16 Å, where As had 1 Fe at 2.30 Å and 3 As at 2.43 to 2.59 Å. At a charge of 0, with one unpaired electron and 73% of the atoms' spin on one Fe, it has 3 As at 2.04 to 2.21 Å and 1 Fe at 2.13 Å, where As had 1 Fe at 2.30 Å and 3 As at 2.43 to 2.59 Å.", "At a charge of 0, HSE06 leaves a force of 0.8 eV/Å, net of any in the perfect cell, on an atom, so that state might gain up to some tenths of an eV by relaxing.", "The remaining notes are on the crystal's structure and ground state.", "Another structure of this formula, one built by analogy with a form of FeP₄, in space group C2/c, lies 13 meV per atom below the crystal.", "At its size, the gap in r²SCAN is typically 20 to 40% too narrow, by our tests, and can be under half the real one."], "on_the_method": {"known_error": "Only two deep acceptors' levels were checked, which were 0.06 and 0.13 eV deeper than measured."}}, "run_times": {"this_property": ["Our DFT code, r²SCAN single point (10 atoms, 72 k-points): 19 s on 4 vCPUs (Intel Xeon).", "Our DFT code, HSE06 single point with band energies (10 atoms, 90 k-points, bands at 10 k-points): 3.8 min on 16 vCPUs (Intel Xeon).", "Our DFT code, r²SCAN single point with band energies (10 atoms, 135 k-points, bands at 4 k-points): 19 s on 4 vCPUs (Intel Xeon).", "Our DFT code, r²SCAN DFPT Γ-point phonons, permittivity and Born charges with their ground state (10 atoms, 240 k-points, further k-points of its own for the field's response): 72 s on 16 vCPUs (Intel Xeon).", "pydefect, finite-size charge corrections, 9 runs: 2 to 3 s each on 4 vCPUs (AMD EPYC), summing to 25 s.", "Its runs, timed or not, include those on the perfect crystal, and the semilocal search for the defect's structures."]}}